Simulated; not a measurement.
{"material": "amorphous Si₅₀B₃₁Ti₁₉ oxide", "family": "silicate glasses and oxynitrides", "design": {"base": "Si", "second": "B", "second_percent": 31, "third": "Ti", "third_percent": 19, "fourth": null, "fourth_percent": 0, "nitrogen": 0}, "nominal_atomic_percent": {"B": 10.9, "O": 64.85, "Si": 17.57, "Ti": 6.68}, "method": "One cell of this glass, which learned potentials quenched from the melt and DFT then relaxed. One cell's values scatter about the glass's. Springs kept the hot anions from pairing. So fast a quench leaves more disorder than a real glass has, and the composition may really crystallise or unmix. VASP then calculated the cells in r²SCAN+rVV10 at one k-point, without spin. A cell counts as relaxed if no force is over 0.15 eV/Å. A learned potential proposes how the ions follow a strain or a field, and directions in which it slides are pinned. That can leave one cell's modulus a fifth too high. The moduli are Voigt's averages, an upper bound. Neighbours are counted within 1.32 times the cation's usual distance to its three nearest anions, and their means are over the cations. The mean bond length averages each kind of bond's median. The formation energy is from the elements' crystals and molecules, whose runs had their own cutoff and k-meshes, with no correction. The electrons' responses are plain r²SCAN's. The spectrum is of independent electrons on a finer mesh, with the empty bands raised by HSE06's shift. Tauc's line is fitted where α is 30,000 to 200,000 per cm, and no gap is given where it ends well below the cells' lowest transitions. The index is at 633 nm, from ε∞ in a finite field, with that spectrum's dispersion.", "check_against_measurements": {"summary": "Against measurements on dense films and bulk glasses of oxides and oxynitrides, this method's mean error, and its root-mean-square error in a change, were: density 1% low and 5% (45 cases); Young's modulus 18% low and 21% (29 cases); index 1% high and 3% (34 cases); dielectric constant κ 3% low and 37% (76 cases); Tauc gap 13% low and 23% (31 cases, and 1 with no value). Over amorphous materials of all sorts, they were 1% high and 2% for 50 bond lengths, and 1% high and 13% for 53 coordination numbers. No formation energy or thermal conductivity was compared.", "properties": {"density": {"bar": "met", "least_change_taken_as_resolved": "12%"}, "Young's modulus": {"bar": "missed, with an error in a change of 21% (23% among films), against a bar of 11% and 64% for predicting no change", "least_change_taken_as_resolved": "26%"}, "refractive index": {"bar": "missed, with an error in a change of 4.1% among films, against a bar of 3.5% and 19% for predicting no change", "least_change_taken_as_resolved": "7%"}, "dielectric constant κ": {"bar": "missed, with an error in a change of 37% (45% among films), against a bar of 15% and 90% for predicting no change", "least_change_taken_as_resolved": "57%"}, "Tauc gap": {"bar": "missed, with an error in a change of 23%, against a bar of 9% and 39% for predicting no change", "least_change_taken_as_resolved": "26%"}, "mean bond length": {"bar": "missed, with an error in a change of 2.7% among films, against a bar of 2% and 22% for predicting no change", "least_change_taken_as_resolved": "4%"}, "mean coordination number": {"bar": "missed, with an error in a change of 13% (15% among films), against a bar of 10% and 69% for predicting no change", "least_change_taken_as_resolved": "17%"}}}, "atoms_in_the_cell": {"B": 10, "O": 63, "Si": 17, "Ti": 7}, "density_g_per_cm3": 2.377, "youngs_modulus_gpa": 55.618, "mean_coordination": 3.853, "mean_bond_length_angstrom": 1.617, "formation_energy_ev_per_atom": -2.9, "static_dielectric_constant": 5.276, "refractive_index": 1.611, "tauc_gap_ev": 4.991, "bulk_modulus_gpa": 32.287, "shear_modulus_gpa": 22.928, "electronic_dielectric_constant": 2.538, "hse06_gap_between_levels_at_gamma_ev": 4.828, "failures": [], "structure_from_the_learned_potential": {"cubic_cell_side_angstrom": 11.056, "positions_angstrom": {"B": [[3.372, 9.976, 1.562], [6.941, 8.057, 5.602], [4.774, 0.921, 7.381], [5.768, 7.772, 7.68], [10.098, 0.398, 1.015], [5.939, 1.821, 11.027], [8.946, 1.075, 4.759], [3.781, 1.635, 9.692], [2.8, 1.172, 2.49], [10.206, 10.531, 3.42]], "O": [[7.14, 3.344, 3.222], [7.107, 7.001, 0.103], [4.693, 6.945, 7.707], [7.608, 6.963, 5.951], [6.068, 7.645, 2.456], [0.24, 0.406, 0.372], [9.312, 2.306, 4.453], [7.335, 10.216, 1.918], [9.743, 6.082, 7.139], [8.538, 4.412, 1.346], [3.096, 8.922, 6.995], [4.648, 9.854, 2.008], [5.306, 10.58, 4.539], [0.663, 9.955, 6.761], [8.999, 7.264, 9.39], [2.734, 10.849, 5.32], [10.059, 7.709, 5.189], [3.66, 1.467, 3.535], [0.516, 6.757, 3.31], [1.609, 8.488, 4.856], [2.146, 2.145, 1.843], [7.662, 0.817, 5.203], [6.005, 5.137, 1.55], [10.69, 4.251, 3.118], [10.547, 5.082, 9.32], [8.207, 2.296, 9.069], [2.974, 7.887, 9.362], [6.335, 0.508, 10.892], [5.951, 8.491, 6.476], [8.268, 3.424, 6.66], [4.79, 2.207, 10.418], [8.956, 0.533, 0.233], [1.931, 6.791, 0.328], [5.984, 3.357, 7.966], [9.954, 1.244, 7.256], [10.829, 5.475, 0.871], [3.518, 4.433, 6.358], [1.65, 4.259, 10.551], [4.53, 7.053, 0.363], [6.576, 7.967, 8.719], [8.308, 9.844, 6.838], [4.518, 1.55, 6.061], [10.778, 9.315, 3.248], [9.939, 0.268, 2.354], [1.957, 4.953, 2.227], [7.796, 9.414, 10.488], [6.163, 4.133, 5.333], [3.944, 1.321, 8.348], [6.641, 2.689, 0.732], [7.957, 4.931, 8.788], [2.56, 10.924, 2.1], [1.329, 4.124, 7.714], [2.565, 1.486, 10.228], [9.956, 10.581, 8.947], [2.121, 6.504, 7.162], [1.349, 4.961, 5.045], [8.958, 5.255, 4.694], [0.188, 2.489, 9.432], [2.898, 9.181, 0.569], [9.81, 11.001, 4.663], [10.676, 2.857, 0.927], [5.769, 0.042, 7.408], [7.181, 8.935, 4.586]], "Si": [[7.609, 3.479, 8.118], [7.579, 10.695, 0.378], [3.144, 7.735, 10.956], [2.035, 5.003, 6.532], [9.142, 6.481, 5.705], [2.008, 9.57, 5.993], [1.378, 5.368, 0.742], [0.683, 4.025, 9.19], [7.047, 3.891, 1.735], [0.208, 8.069, 4.162], [10.104, 4.202, 1.59], [9.289, 5.842, 8.67], [0.9, 5.186, 3.486], [7.627, 7.913, 9.95], [4.06, 0.525, 4.779], [5.911, 6.693, 1.142], [3.18, 7.534, 7.812]], "Ti": [[8.067, 3.667, 4.824], [5.043, 3.495, 6.411], [6.86, 10.469, 6.013], [10.026, 10.493, 7.16], [6.106, 9.402, 2.963], [1.16, 1.972, 0.289], [9.771, 1.352, 9.06]]}}, "structure_relaxed_by_dft": {"cubic_cell_side_angstrom": 11.045, "positions_angstrom": {"B": [[3.357, 9.968, 1.581], [6.941, 8.064, 5.589], [4.784, 0.938, 7.37], [5.759, 7.765, 7.658], [10.085, 0.397, 1.006], [5.924, 1.832, 11.013], [8.953, 1.085, 4.755], [3.773, 1.639, 9.67], [2.789, 1.19, 2.49], [10.192, 10.521, 3.413]], "O": [[7.14, 3.301, 3.229], [7.096, 6.989, 0.106], [4.688, 6.926, 7.659], [7.607, 6.968, 5.946], [6.072, 7.657, 2.469], [0.236, 0.392, 0.352], [9.333, 2.316, 4.462], [7.342, 10.222, 1.914], [9.73, 6.05, 7.13], [8.532, 4.398, 1.365], [3.087, 8.914, 6.994], [4.647, 9.876, 2.006], [5.319, 10.586, 4.533], [0.667, 9.98, 6.744], [8.982, 7.255, 9.372], [2.752, 10.842, 5.314], [10.062, 7.698, 5.197], [3.654, 1.483, 3.534], [0.511, 6.745, 3.302], [1.608, 8.489, 4.847], [2.133, 2.159, 1.832], [7.657, 0.838, 5.185], [6.011, 5.136, 1.589], [10.695, 4.223, 3.116], [10.534, 5.067, 9.32], [8.165, 2.27, 9.063], [3.034, 7.902, 9.366], [6.316, 0.516, 10.879], [5.948, 8.498, 6.462], [8.261, 3.407, 6.653], [4.777, 2.216, 10.398], [8.941, 0.534, 0.219], [1.933, 6.744, 0.281], [5.963, 3.343, 7.945], [9.914, 1.245, 7.264], [10.827, 5.444, 0.874], [3.518, 4.458, 6.347], [1.643, 4.213, 10.542], [4.521, 7.031, 0.403], [6.555, 7.952, 8.708], [8.304, 9.825, 6.825], [4.536, 1.569, 6.044], [10.753, 9.298, 3.241], [9.936, 0.272, 2.346], [1.97, 4.946, 2.231], [7.767, 9.409, 10.464], [6.171, 4.169, 5.316], [3.936, 1.331, 8.325], [6.633, 2.698, 0.724], [7.949, 4.91, 8.786], [2.544, 10.929, 2.103], [1.327, 4.101, 7.706], [2.559, 1.469, 10.215], [9.934, 10.554, 8.944], [2.1, 6.497, 7.198], [1.333, 4.966, 5.056], [8.958, 5.252, 4.676], [0.171, 2.469, 9.411], [2.869, 9.136, 0.625], [9.803, 10.992, 4.659], [10.653, 2.826, 0.916], [5.782, 0.061, 7.401], [7.187, 8.943, 4.574]], "Si": [[7.588, 3.465, 8.109], [7.561, 10.688, 0.365], [3.147, 7.716, 10.96], [2.026, 5.006, 6.538], [9.135, 6.471, 5.699], [2.012, 9.568, 5.986], [1.386, 5.336, 0.74], [0.673, 4.003, 9.179], [7.04, 3.878, 1.747], [0.209, 8.06, 4.154], [10.097, 4.174, 1.593], [9.279, 5.829, 8.665], [0.903, 5.176, 3.487], [7.607, 7.902, 9.935], [4.069, 0.541, 4.772], [5.914, 6.688, 1.164], [3.183, 7.528, 7.814]], "Ti": [[8.07, 3.664, 4.817], [5.043, 3.515, 6.381], [6.864, 10.48, 6.001], [10.009, 10.485, 7.158], [6.106, 9.415, 2.954], [1.157, 1.952, 0.278], [9.74, 1.333, 9.069]]}}, "run_times": ["melt and quench on the learned potential PET-MAD-S 1.6 (with VASP's single points, to correct its pressure), 6 runs (97 to 102 atoms): 6,799 to 8,040 s each on 4 vCPUs (AMD EPYC).", "r²SCAN+rVV10 relaxation in VASP, 6 runs (97 to 102 atoms): 301 to 1,239 s each on 16 vCPUs (AMD EPYC, Intel Xeon).", "r²SCAN response to a field in VASP, 4 runs (97 to 102 atoms): 1,457 to 2,312 s each on 16 vCPUs (AMD EPYC).", "r²SCAN response to a field in VASP (again, by damped steps, as the Born charges had missed their sum rule), 4 runs (97 to 102 atoms): 1,161 to 2,677 s each on 16 vCPUs (AMD EPYC, Intel Xeon).", "r²SCAN+rVV10 force constants in VASP, 4 runs (97 to 102 atoms): 690 to 993 s each on 16 vCPUs (AMD EPYC, Intel Xeon).", "r²SCAN+rVV10 elastic constants in VASP, 6 runs (97 to 102 atoms): 778 to 1,354 s each on 16 vCPUs (AMD EPYC, Intel Xeon).", "HSE06 levels in VASP, 4 runs (97 to 102 atoms): 119 to 219 s each on 16 vCPUs (AMD EPYC).", "r²SCAN optical spectrum in VASP, 4 runs (97 to 102 atoms): 355 to 735 s each on 16 vCPUs (AMD EPYC, Intel Xeon)."]}